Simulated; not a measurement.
{"material": "amorphous Si₄₂B₂₁Al₂₀P₁₇ oxide", "family": "silicate glasses and oxynitrides", "design": {"base": "Si", "second": "Al", "second_percent": 20, "third": "P", "third_percent": 17, "fourth": "B", "fourth_percent": 21, "nitrogen": 0}, "nominal_atomic_percent": {"Al": 6.94, "B": 7.29, "O": 65.28, "P": 5.9, "Si": 14.58}, "method": "One cell of this glass, which learned potentials quenched from the melt and DFT then relaxed. One cell's values scatter about the glass's. Springs kept the hot anions from pairing. So fast a quench leaves more disorder than a real glass has, and the composition may really crystallise or unmix. VASP then calculated the cells in r²SCAN+rVV10 at one k-point, without spin. A cell counts as relaxed if no force is over 0.15 eV/Å. A learned potential proposes how the ions follow a strain or a field, and directions in which it slides are pinned. That can leave one cell's modulus a fifth too high. The moduli are Voigt's averages, an upper bound. Neighbours are counted within 1.32 times the cation's usual distance to its three nearest anions, and their means are over the cations. The mean bond length averages each kind of bond's median. The formation energy is from the elements' crystals and molecules, whose runs had their own cutoff and k-meshes, with no correction. The electrons' responses are plain r²SCAN's. The spectrum is of independent electrons on a finer mesh, with the empty bands raised by HSE06's shift. Tauc's line is fitted where α is 30,000 to 200,000 per cm, and no gap is given where it ends well below the cells' lowest transitions. The index is at 633 nm, from ε∞ in a finite field, with that spectrum's dispersion.", "check_against_measurements": {"summary": "Against measurements on dense films and bulk glasses of oxides and oxynitrides, this method's mean error, and its root-mean-square error in a change, were: density 1% low and 5% (45 cases); Young's modulus 18% low and 21% (29 cases); index 1% high and 3% (34 cases); dielectric constant κ 3% low and 37% (76 cases); Tauc gap 13% low and 23% (31 cases, and 1 with no value). Over amorphous materials of all sorts, they were 1% high and 2% for 50 bond lengths, and 1% high and 13% for 53 coordination numbers. No formation energy or thermal conductivity was compared.", "properties": {"density": {"bar": "met", "least_change_taken_as_resolved": "12%"}, "Young's modulus": {"bar": "missed, with an error in a change of 21% (23% among films), against a bar of 11% and 64% for predicting no change", "least_change_taken_as_resolved": "26%"}, "refractive index": {"bar": "missed, with an error in a change of 4.1% among films, against a bar of 3.5% and 19% for predicting no change", "least_change_taken_as_resolved": "7%"}, "dielectric constant κ": {"bar": "missed, with an error in a change of 37% (45% among films), against a bar of 15% and 90% for predicting no change", "least_change_taken_as_resolved": "57%"}, "Tauc gap": {"bar": "missed, with an error in a change of 23%, against a bar of 9% and 39% for predicting no change", "least_change_taken_as_resolved": "26%"}, "mean bond length": {"bar": "missed, with an error in a change of 2.7% among films, against a bar of 2% and 22% for predicting no change", "least_change_taken_as_resolved": "4%"}, "mean coordination number": {"bar": "missed, with an error in a change of 13% (15% among films), against a bar of 10% and 69% for predicting no change", "least_change_taken_as_resolved": "17%"}}}, "atoms_in_the_cell": {"Al": 7, "B": 7, "O": 66, "P": 6, "Si": 15}, "density_g_per_cm3": 2.159, "youngs_modulus_gpa": 42.54, "mean_coordination": 3.829, "mean_bond_length_angstrom": 1.599, "formation_energy_ev_per_atom": -2.812, "static_dielectric_constant": 3.85, "refractive_index": 1.461, "tauc_gap_ev": 7.547, "bulk_modulus_gpa": 25.365, "shear_modulus_gpa": 17.427, "electronic_dielectric_constant": 2.113, "hse06_gap_between_levels_at_gamma_ev": 6.605, "failures": [], "structure_from_the_learned_potential": {"cubic_cell_side_angstrom": 11.414, "positions_angstrom": {"Al": [[3.261, 10.279, 0.175], [5.992, 7.787, 6.55], [9.737, 9.444, 9.272], [1.669, 4.778, 7.825], [8.085, 8.526, 11.345], [5.89, 1.796, 6.769], [8.528, 3.836, 2.467]], "B": [[10.458, 10.799, 5.311], [6.889, 10.414, 6.338], [6.402, 3.409, 4.515], [10.16, 0.268, 7.554], [1.713, 0.997, 10.771], [10.763, 9.521, 0.634], [4.62, 10.246, 2.598]], "O": [[10.688, 10.598, 1.458], [8.012, 9.082, 9.402], [9.675, 11.218, 6.318], [3.376, 3.037, 1.824], [0.677, 1.151, 9.91], [3.956, 6.489, 9.844], [0.472, 3.695, 3.722], [7.295, 4.439, 4.027], [0.889, 3.431, 8.546], [7.036, 9.187, 6.089], [5.23, 2.389, 0.179], [4.78, 5.156, 2.322], [4.252, 1.642, 6.358], [3.68, 4.334, 10.891], [9.465, 2.921, 3.816], [11.289, 1.54, 2.587], [11.406, 6.394, 1.809], [0.395, 8.629, 0.687], [10.254, 3.677, 1.734], [3.43, 4.574, 8.334], [8.009, 4.248, 8.285], [10.853, 1.442, 7.553], [6.164, 2.332, 8.375], [5.684, 11.034, 2.152], [4.741, 9.76, 3.916], [5.684, 4.722, 9.428], [9.921, 11.007, 8.671], [1.222, 10.844, 3.293], [5.305, 3.076, 3.759], [3.592, 9.884, 1.867], [2.398, 8.847, 4.523], [7.083, 0.647, 0.294], [6.845, 9.626, 0.499], [2.025, 1.173, 7.695], [1.963, 6.735, 0.246], [7.244, 7.134, 10.606], [6.464, 7.176, 2.495], [10.762, 8.214, 8.667], [6.702, 2.865, 5.671], [0.23, 10.12, 5.59], [4.853, 11.01, 11.186], [2.982, 4.309, 4.055], [3.136, 8.871, 10.613], [4.437, 7.288, 0.847], [4.052, 7.37, 3.478], [2.668, 11.16, 5.559], [1.897, 2.191, 5.247], [10.116, 11.043, 4.0], [2.64, 2.025, 10.884], [1.891, 11.285, 0.055], [8.056, 6.868, 7.987], [8.625, 7.897, 1.56], [5.814, 7.896, 8.267], [1.298, 6.311, 8.565], [6.494, 6.419, 5.61], [8.485, 6.72, 3.828], [8.152, 5.426, 1.728], [4.424, 8.217, 5.823], [10.271, 5.593, 8.387], [7.403, 2.759, 1.753], [1.459, 4.692, 6.1], [7.482, 3.06, 10.534], [9.752, 9.339, 11.111], [11.089, 6.623, 10.696], [8.902, 5.357, 6.069], [6.657, 0.192, 6.597]], "P": [[10.749, 2.96, 2.979], [3.905, 8.547, 4.459], [6.105, 10.921, 0.618], [0.446, 7.019, 0.578], [4.173, 4.991, 9.572], [7.988, 6.786, 2.346]], "Si": [[8.838, 5.49, 7.697], [6.85, 3.538, 9.123], [11.174, 11.335, 2.801], [3.339, 7.387, 11.069], [7.78, 5.731, 4.981], [1.607, 10.286, 4.759], [0.74, 1.864, 8.445], [1.687, 3.747, 4.857], [4.928, 6.727, 2.24], [2.74, 1.228, 6.256], [7.178, 7.687, 9.089], [3.714, 2.876, 0.254], [11.25, 6.735, 9.027], [4.104, 3.861, 3.018], [6.827, 2.291, 0.37]]}}, "structure_relaxed_by_dft": {"cubic_cell_side_angstrom": 11.403, "positions_angstrom": {"Al": [[3.254, 10.261, 0.176], [5.978, 7.776, 6.549], [9.722, 9.441, 9.266], [1.672, 4.777, 7.824], [8.081, 8.521, 11.333], [5.901, 1.792, 6.765], [8.507, 3.84, 2.478]], "B": [[10.438, 10.784, 5.298], [6.907, 10.409, 6.339], [6.395, 3.405, 4.512], [10.132, 0.267, 7.54], [1.704, 0.985, 10.758], [10.761, 9.509, 0.632], [4.614, 10.236, 2.598]], "O": [[10.692, 10.592, 1.448], [8.006, 9.054, 9.395], [9.643, 11.194, 6.306], [3.364, 3.036, 1.823], [0.667, 1.146, 9.894], [3.958, 6.473, 9.829], [0.471, 3.688, 3.726], [7.296, 4.438, 4.014], [0.885, 3.43, 8.536], [7.024, 9.175, 6.1], [5.222, 2.388, 0.182], [4.779, 5.153, 2.311], [4.265, 1.637, 6.351], [3.676, 4.322, 10.869], [9.456, 2.925, 3.83], [11.266, 1.55, 2.586], [0.002, 6.37, 1.798], [0.399, 8.607, 0.692], [10.236, 3.684, 1.747], [3.423, 4.557, 8.329], [8.006, 4.234, 8.273], [10.85, 1.43, 7.526], [6.145, 2.326, 8.378], [5.686, 11.019, 2.149], [4.734, 9.749, 3.921], [5.677, 4.718, 9.41], [9.88, 11.006, 8.663], [1.225, 10.848, 3.293], [5.3, 3.078, 3.753], [3.583, 9.877, 1.866], [2.396, 8.837, 4.514], [7.07, 0.646, 0.293], [6.839, 9.618, 0.49], [2.034, 1.174, 7.692], [1.957, 6.72, 0.223], [7.227, 7.122, 10.613], [6.462, 7.181, 2.474], [10.754, 8.216, 8.657], [6.7, 2.877, 5.674], [0.227, 10.122, 5.589], [4.845, 10.993, 11.18], [2.982, 4.314, 4.059], [3.119, 8.865, 10.586], [4.429, 7.288, 0.835], [4.056, 7.374, 3.467], [2.672, 11.149, 5.554], [1.904, 2.193, 5.249], [10.102, 11.036, 3.986], [2.64, 2.007, 10.871], [1.877, 11.262, 0.059], [8.04, 6.844, 7.988], [8.63, 7.892, 1.558], [5.799, 7.877, 8.267], [1.306, 6.309, 8.568], [6.483, 6.409, 5.607], [8.471, 6.725, 3.821], [8.143, 5.427, 1.731], [4.412, 8.196, 5.817], [10.268, 5.593, 8.37], [7.392, 2.755, 1.762], [1.446, 4.693, 6.102], [7.479, 3.062, 10.53], [9.749, 9.327, 11.099], [11.076, 6.621, 10.684], [8.899, 5.353, 6.056], [6.689, 0.205, 6.586]], "P": [[10.732, 2.966, 2.987], [3.9, 8.537, 4.457], [6.099, 10.907, 0.618], [0.451, 7.004, 0.573], [4.17, 4.98, 9.559], [7.979, 6.788, 2.338]], "Si": [[8.832, 5.476, 7.685], [6.845, 3.53, 9.116], [11.165, 11.333, 2.792], [3.333, 7.382, 11.045], [7.772, 5.729, 4.973], [1.605, 10.276, 4.757], [0.739, 1.86, 8.43], [1.686, 3.75, 4.857], [4.925, 6.725, 2.226], [2.752, 1.225, 6.252], [7.161, 7.662, 9.091], [3.703, 2.869, 0.253], [11.242, 6.736, 9.017], [4.099, 3.862, 3.013], [6.82, 2.29, 0.376]]}}, "run_times": ["melt and quench on the learned potential PET-MAD-S 1.6 (with VASP's single points, to correct its pressure), 6 runs (97 to 101 atoms): 5,599 to 6,544 s each on 4 vCPUs (AMD EPYC).", "r²SCAN+rVV10 relaxation in VASP, 6 runs (97 to 101 atoms): 221 to 1,245 s each on 16 vCPUs (AMD EPYC).", "r²SCAN response to a field in VASP, 4 runs (97 to 101 atoms): 844 to 1,898 s each on 16 vCPUs (AMD EPYC, Intel Xeon).", "r²SCAN+rVV10 force constants in VASP, 4 runs (97 to 101 atoms): 592 to 820 s each on 16 vCPUs (AMD EPYC, Intel Xeon).", "r²SCAN+rVV10 elastic constants in VASP, 6 runs (97 to 101 atoms): 474 to 1,150 s each on 16 vCPUs (AMD EPYC).", "HSE06 levels in VASP, 4 runs (97 to 101 atoms): 59 to 183 s each on 16 vCPUs (AMD EPYC).", "r²SCAN optical spectrum in VASP, 4 runs (97 to 101 atoms): 344 to 690 s each on 16 vCPUs (AMD EPYC).", "r²SCAN response to a field in VASP (again, by damped steps, as the Born charges had missed their sum rule), 3 runs (97 to 101 atoms): 1,078 to 2,713 s each on 16 vCPUs (AMD EPYC, Intel Xeon)."]}